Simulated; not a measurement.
{"material": "amorphous SiO₂/largely crystalline HfO₂ with an oxide layer of 75% Ce and 25% Al", "family": "dipole layers between amorphous silica and largely crystalline hafnia", "design": {"dopant": "Al", "codopant": "Ce", "share": 75}, "added_cations_1e14_per_cm2": {"Al": 1.81, "Ce": 5.44}, "method": "Learned potentials made this structure. NEP89 quenched the two films, and PET-MAD relaxed them, and then, with every mass set to 25 u, melted the middle of the stack at 5000 K, held it at 3200 K for 4.5 ps, cooled it to 1400 K in 9 ps and then to 100 K, and relaxed it. r²SCAN at 500 eV (PAW, Γ point, dipole correction) then relaxed it for up to 12 steps, towards 0.12 eV/Å. Atoms tagged 0 stayed where the potentials put them, and those tagged 2 moved as one body. The undoped stacks' and crystalline oxides' values were calculated beforehand in the DFT code, with the same PAW files. A threshold shift is the vacuum step of a blank, which is the same stack with a layer of HfO₂, less this stack's.", "check_against_measurements": "This method missed its check: for six elements, differences between mean shifts were 0.32 V off, where 0.25 was allowed and predicting no change gives 0.44. That supports a large change's direction, and not its size. The other quantities are unchecked. Measured with Al alone, in other stacks: +40 mV for each 10¹⁴/cm² (Suarez-Segovia et al., IEEE Electron Device Letters), and +0.12 V for 0.56 nm of its oxide (Zheng et al., IEEE Transactions on Electron Devices, 2022). No measured shift was compared for Ce.", "limits": "There is no silicon channel, gate metal or fixed charge, and the layer was put at the interface by hand. The potentials have no explicit long-range electrostatics. PET-MAD's energies favour large dipoles more than r²SCAN's do, so it probably exaggerates differences between layers. The slab's free faces can set its gap. The melt's height is fixed by an assumed volume for each oxide, which the added thickness mostly repeats.", "note": "This is one small glass. Its step scatters from glass to glass by 0.6 to 1.2 V, depending on the layer, so only the mean of many is a prediction. A state's shares are as the DFT code divides it among the atoms, and another division would give other shares.", "zero_of_the_shifts": "The blank only adds HfO₂ to HfO₂, which should shift nothing, yet its vacuum step lies 0.26 ± 0.05 V from that of the stack with no layer, for an unknown cause. So the zero of these shifts is unsure by about that much, and those from the blank were mostly more negative than the measured ones.", "threshold_shift_of_all_cells_V": {"mean": -0.369, "standard_error": 0.062, "cells": 121, "mean_from_the_stack_with_no_layer": -0.102}, "r2SCAN": {"vacuum_step_hafnia_less_silica_eV": -1.085, "slab_gap_eV": 1.489, "highest_filled_state_shares": {"Si": 0.0, "O": 0.94, "Hf": 0.05, "Ce": 0.01, "Al": 0.0}, "lowest_empty_state_shares": {"Si": 0.0, "O": 0.04, "Hf": 0.0, "Ce": 0.96, "Al": 0.0}, "threshold_shift_V": -0.997, "largest_force_left_eV_per_angstrom": 0.094, "dopants": {"Al": {"effective_coordination_number": 4.26, "oxygen_bond_angstrom": 1.835, "share_of_its_oxygens_on_Si": 0.29, "share_of_its_oxygens_on_Hf": 0.14}, "Ce": {"effective_coordination_number": 5.48, "oxygen_bond_angstrom": 2.254, "share_of_its_oxygens_on_Si": 0.36, "share_of_its_oxygens_on_Hf": 0.54}}, "Si_O_Si_bridges": 40, "oxygens_on_one_Si": 16, "O_O_bonds": 0}, "structure_from_the_learned_potentials": {"cell_angstrom": [10.5, 10.5, 29.0], "elements": "Si Si Si O O Si O Si O O O O O Si O Si O Si O O O Si O O Si O O O O O Si Si Si O Si Si O Si O O O O Si O Si O O O O O Si Si O O O Si Si O O O Si O O Si O O O O O O O O Hf O O O Hf O O O O O O O O O O O Hf Hf O O O O Hf O Hf Hf Hf Hf Hf O O O O Hf O Hf O Hf Hf O O O O Hf O O Hf O Hf Hf Hf O O Hf Hf O Hf Hf O O O O Hf O O O O O O O O O O Ce O O O O Ce Al O Ce O Ce Al Ce O Ce O O O O O O O", "tags": "10000010011110101010001000001111110011000001101000111111111011110110100012221221221222211111122111212121121212221121112221122111221221211122122111111111111111111111111", "positions_angstrom": [[5.466, 5.435, 11.345], [4.351, 6.326, 8.71], [2.448, 8.462, 7.861], [2.838, 4.144, 6.021], [7.627, 9.33, 5.163], [5.653, 1.527, 7.61], [5.029, 0.829, 8.923], [7.677, 0.293, 5.857], [6.146, 0.677, 6.291], [8.963, 0.534, 12.3], [4.797, 4.503, 12.504], [4.31, 6.025, 10.336], [3.406, 8.317, 15.858], [7.079, 5.138, 5.963], [8.086, 8.173, 12.289], [1.261, 4.443, 6.27], [1.194, 3.33, 10.438], [0.442, 7.311, 6.211], [3.634, 9.964, 10.868], [1.574, 8.473, 6.477], [0.241, 3.421, 5.469], [9.214, 2.897, 5.786], [6.694, 4.652, 10.568], [8.537, 1.519, 5.127], [8.112, 7.9, 5.793], [5.745, 7.101, 8.551], [7.882, 7.853, 7.414], [10.353, 6.924, 7.662], [9.345, 4.308, 9.604], [2.184, 10.39, 17.991], [0.342, 7.226, 9.253], [8.722, 7.16, 11.215], [4.848, 4.671, 14.107], [0.917, 5.869, 9.891], [7.291, 6.694, 8.403], [4.309, 4.074, 6.699], [10.067, 7.863, 10.589], [7.938, 3.513, 15.226], [3.362, 9.729, 8.209], [4.557, 2.524, 7.012], [8.149, 4.062, 5.402], [8.451, 0.153, 7.275], [8.473, 1.536, 8.144], [8.884, 1.187, 9.672], [3.614, 0.23, 9.428], [7.405, 5.312, 7.555], [1.475, 8.375, 9.162], [3.285, 7.091, 7.775], [7.002, 2.208, 8.213], [9.685, 7.836, 5.359], [8.175, 1.35, 11.157], [8.3, 4.377, 10.877], [7.958, 6.886, 9.816], [3.476, 2.209, 11.666], [3.632, 1.416, 16.454], [3.885, 8.31, 19.179], [6.781, 7.719, 13.202], [8.388, 2.936, 11.567], [7.743, 4.602, 19.786], [4.376, 4.826, 8.134], [2.072, 2.017, 10.898], [2.069, 5.408, 16.054], [5.561, 8.764, 13.454], [0.48, 4.367, 9.434], [0.984, 4.418, 7.89], [2.404, 1.306, 9.453], [7.438, 2.138, 15.964], [9.368, 2.627, 7.384], [8.483, 2.761, 18.344], [7.318, 6.586, 5.229], [1.026, 5.926, 5.633], [5.529, 4.662, 5.774], [3.869, 1.11, 18.525], [3.829, 6.467, 22.051], [6.316, 1.221, 23.81], [3.829, 9.966, 22.053], [6.831, 2.648, 19.681], [6.358, 6.467, 21.853], [1.111, 6.463, 21.874], [10.404, 4.594, 20.193], [6.315, 4.718, 23.807], [3.517, 1.213, 23.871], [5.576, 6.585, 18.19], [8.756, 8.215, 23.873], [1.071, 4.714, 23.83], [6.316, 8.223, 23.803], [9.085, 2.96, 22.059], [3.102, 3.19, 18.192], [6.793, 6.402, 19.783], [4.088, 5.052, 18.564], [2.525, 8.618, 20.022], [2.506, 1.353, 19.984], [5.227, 4.718, 20.125], [6.358, 9.974, 21.849], [2.368, 6.464, 23.454], [10.091, 10.211, 18.301], [1.435, 6.67, 19.791], [5.317, 2.443, 15.994], [10.203, 1.212, 22.354], [8.608, 0.941, 17.438], [7.609, 9.965, 23.438], [5.12, 8.018, 20.239], [1.112, 9.965, 21.873], [5.264, 4.365, 17.016], [3.185, 6.95, 18.519], [2.367, 2.962, 23.453], [4.783, 6.193, 14.65], [10.2, 4.712, 22.356], [2.391, 7.481, 13.69], [7.609, 6.465, 23.44], [2.368, 9.964, 23.454], [9.085, 9.963, 22.057], [0.18, 6.357, 18.291], [0.037, 1.412, 20.255], [6.36, 2.963, 21.851], [1.377, 3.099, 19.729], [3.259, 9.932, 13.665], [5.216, 1.16, 20.218], [7.608, 2.961, 23.44], [3.516, 8.214, 23.87], [4.947, 4.716, 22.334], [2.127, 3.448, 16.298], [9.326, 4.63, 18.374], [1.113, 2.958, 21.871], [3.831, 2.965, 22.055], [1.078, 10.264, 19.756], [6.552, 9.848, 19.62], [9.77, 0.66, 15.864], [4.946, 8.218, 22.332], [4.948, 1.216, 22.334], [0.573, 3.457, 17.809], [1.072, 8.216, 23.831], [8.755, 4.711, 23.871], [5.754, 1.967, 17.997], [10.201, 8.214, 22.356], [8.864, 5.634, 11.792], [0.606, 9.819, 13.866], [0.039, 8.286, 20.137], [1.072, 1.216, 23.831], [8.758, 1.211, 23.872], [7.52, 9.753, 17.718], [9.086, 6.464, 22.061], [3.515, 4.716, 23.869], [7.72, 8.217, 19.888], [9.067, 3.283, 14.159], [1.8, 10.142, 15.892], [8.348, 4.629, 16.331], [7.349, 7.215, 14.632], [8.116, 6.406, 18.058], [5.518, 1.423, 14.267], [6.533, 6.116, 16.275], [2.064, 7.105, 15.538], [1.178, 1.016, 11.846], [1.699, 9.281, 12.268], [2.453, 4.896, 19.897], [10.171, 1.442, 13.787], [3.981, 8.274, 14.184], [9.396, 8.206, 18.087], [0.819, 8.218, 16.255], [4.904, 0.724, 12.5], [3.883, 3.631, 14.897], [6.42, 4.116, 14.655], [1.354, 2.13, 15.054], [4.641, 9.611, 18.5], [6.156, 6.615, 12.184], [6.624, 0.953, 11.233], [7.762, 0.902, 19.773]]}, "structure_after_r2SCAN": {"cell_angstrom": [10.5, 10.5, 29.0], "elements": "Si Si Si O O Si O Si O O O O O Si O Si O Si O O O Si O O Si O O O O O Si Si Si O Si Si O Si O O O O Si O Si O O O O O Si Si O O O Si Si O O O Si O O Si O O O O O O O O Hf O O O Hf O O O O O O O O O O O Hf Hf O O O O Hf O Hf Hf Hf Hf Hf O O O O Hf O Hf O Hf Hf O O O O Hf O O Hf O Hf Hf Hf O O Hf Hf O Hf Hf O O O O Hf O O O O O O O O O O Ce O O O O Ce Al O Ce O Ce Al Ce O Ce O O O O O O O", "tags": "10000010011110101010001000001111110011000001101000111111111011110110100012221221221222211111122111212121121212221121112221122111221221211122122111111111111111111111111", "positions_angstrom": [[5.472, 5.59, 11.301], [4.351, 6.326, 8.71], [2.448, 8.462, 7.861], [2.838, 4.144, 6.021], [7.627, 9.33, 5.163], [5.653, 1.527, 7.61], [5.039, 0.827, 8.922], [7.677, 0.293, 5.857], [6.146, 0.677, 6.291], [9.034, 0.685, 12.311], [4.8, 4.732, 12.496], [4.264, 6.1, 10.327], [3.446, 8.615, 15.797], [7.079, 5.138, 5.963], [8.08, 8.376, 12.115], [1.261, 4.443, 6.27], [1.175, 3.398, 10.409], [0.442, 7.311, 6.211], [3.598, 10.068, 10.865], [1.574, 8.473, 6.477], [0.241, 3.421, 5.469], [9.214, 2.897, 5.786], [6.681, 4.761, 10.56], [8.537, 1.519, 5.127], [8.112, 7.9, 5.793], [5.745, 7.101, 8.551], [7.882, 7.853, 7.414], [10.353, 6.924, 7.662], [9.329, 4.399, 9.598], [2.318, 10.853, 17.852], [0.342, 7.263, 9.238], [8.725, 7.251, 11.168], [4.943, 5.06, 14.061], [0.929, 5.915, 9.883], [7.291, 6.694, 8.403], [4.309, 4.074, 6.699], [10.078, 7.919, 10.555], [8.086, 3.966, 15.069], [3.362, 9.729, 8.209], [4.557, 2.524, 7.012], [8.149, 4.062, 5.402], [8.451, 0.153, 7.275], [8.473, 1.536, 8.144], [8.915, 1.232, 9.67], [3.605, 0.267, 9.395], [7.405, 5.312, 7.555], [1.472, 8.408, 9.149], [3.285, 7.091, 7.775], [7.002, 2.208, 8.213], [9.685, 7.836, 5.359], [8.206, 1.426, 11.148], [8.291, 4.481, 10.871], [7.994, 6.908, 9.782], [3.523, 2.385, 11.535], [3.802, 1.796, 16.324], [4.042, 8.769, 19.025], [6.786, 7.967, 13.044], [8.358, 3.028, 11.541], [7.912, 5.107, 19.657], [4.376, 4.826, 8.134], [2.116, 2.129, 10.804], [2.115, 5.769, 15.962], [5.566, 9.001, 13.312], [0.459, 4.432, 9.414], [0.984, 4.418, 7.89], [2.42, 1.373, 9.378], [7.601, 2.597, 15.812], [9.368, 2.627, 7.384], [8.59, 3.265, 18.192], [7.318, 6.586, 5.229], [1.026, 5.926, 5.633], [5.529, 4.662, 5.774], [4.021, 1.553, 18.39], [4.007, 6.955, 21.894], [6.494, 1.709, 23.653], [4.007, 10.454, 21.896], [6.976, 3.152, 19.534], [6.537, 6.955, 21.696], [1.29, 6.951, 21.717], [10.574, 5.068, 20.04], [6.493, 5.206, 23.65], [3.695, 1.701, 23.714], [5.72, 7.048, 18.05], [8.934, 8.703, 23.716], [1.249, 5.202, 23.673], [6.494, 8.711, 23.646], [9.264, 3.448, 21.902], [3.262, 3.627, 18.033], [6.958, 6.899, 19.634], [4.24, 5.495, 18.424], [2.692, 9.092, 19.87], [2.669, 1.816, 19.844], [5.398, 5.167, 19.962], [6.536, 10.462, 21.692], [2.546, 6.952, 23.297], [10.22, 10.694, 18.17], [1.594, 7.13, 19.642], [5.477, 2.826, 15.866], [10.381, 1.7, 22.196], [8.725, 1.415, 17.338], [7.787, 10.453, 23.281], [5.285, 8.49, 20.078], [1.291, 10.453, 21.716], [5.472, 4.798, 16.913], [3.343, 7.396, 18.386], [2.546, 3.45, 23.296], [4.845, 6.611, 14.511], [10.378, 5.2, 22.199], [2.382, 7.755, 13.663], [7.787, 6.953, 23.283], [2.546, 10.452, 23.297], [9.263, 10.451, 21.9], [0.336, 6.807, 18.149], [0.196, 1.898, 20.094], [6.538, 3.451, 21.694], [1.54, 3.55, 19.592], [3.322, 10.164, 13.644], [5.379, 1.642, 20.062], [7.786, 3.449, 23.283], [3.694, 8.702, 23.713], [5.125, 5.204, 22.177], [2.219, 3.814, 16.193], [9.478, 5.1, 18.249], [1.291, 3.446, 21.714], [4.009, 3.453, 21.898], [1.222, 10.732, 19.606], [6.709, 10.335, 19.459], [9.846, 1.064, 15.741], [5.124, 8.706, 22.175], [5.126, 1.704, 22.176], [0.696, 3.858, 17.682], [1.25, 8.704, 23.674], [8.933, 5.199, 23.714], [5.926, 2.387, 17.845], [10.38, 8.702, 22.199], [8.837, 5.743, 11.799], [0.71, 10.163, 13.884], [0.201, 8.757, 19.961], [1.25, 1.704, 23.674], [8.936, 1.699, 23.715], [7.646, 10.231, 17.559], [9.264, 6.952, 21.904], [3.693, 5.204, 23.712], [7.885, 8.704, 19.712], [9.213, 3.71, 14.004], [1.985, 10.549, 15.748], [8.51, 5.088, 16.162], [7.431, 7.539, 14.463], [8.266, 6.873, 17.892], [5.641, 1.778, 14.157], [6.698, 6.529, 16.184], [2.047, 7.468, 15.517], [1.238, 1.158, 11.787], [1.719, 9.488, 12.258], [2.619, 5.354, 19.74], [10.223, 1.773, 13.711], [4.044, 8.443, 14.134], [9.566, 8.681, 17.911], [0.852, 8.63, 16.201], [4.928, 0.941, 12.464], [4.006, 4.044, 14.899], [6.537, 4.552, 14.527], [1.495, 2.414, 14.987], [4.791, 10.063, 18.333], [6.158, 6.83, 12.058], [6.669, 0.984, 11.203], [7.919, 1.387, 19.601]]}, "run_times": ["melt and quench of 2 cells with the learned potential PET-MAD, 64 runs (167 atoms): 2,063 to 5,557 s each on 4 vCPUs (AMD EPYC, Intel Xeon).", "r²SCAN relaxation, 128 runs (167 atoms): 404 to 10,695 s each on 16 vCPUs (AMD EPYC, Intel Xeon).", "HSE06 single point, 3 runs (167 atoms): 471 to 1,102 s each on 16 vCPUs (AMD EPYC, Intel Xeon)."]}